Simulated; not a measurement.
{"formula": "TiCuAu", "space_group": "I4mm", "property": "orbital make-up of the electronic states", "method": {"name": "r²SCAN, with Löwdin's projections of the states", "program": "our DFT code", "known_error": "In our tests on 61 crystals, our DFT code and VASP agreed within 0.05 eV on a centre and 1 point on a share nine times in ten, but another choice of orbitals often changes a share by 10 to 60% of itself, and typically moves a centre by 0.1 eV, or by 0.3 for an early metal's d and 0.7 for a metal's p."}, "notes": ["Our DFT code projects the states on free atoms' orbitals, made orthogonal by Löwdin's method, and our own script averages over energy, so counts and shares are approximate.", "A shell's centre is the mean energy of the middle 80% of its filled states, over all its element's atoms, and its marks are the means around their 10% and 90% points. Its count includes its share of the bonds, so a formally empty shell has one too.", "Energies are from the Fermi level, and states are counted down to −12 eV, or −17 for Ti 3d. A shell may have gaps between its marks, so its centre is a mean and needn't be a level. Weight in a distant band can pull a mark far out, and the centre too.", "Densities of states are of both spins, and are converged to about 5%, except beside narrow peaks and in dips. Those at the Fermi level are averaged over about 0.1 eV, so beside a steep edge they take in its tail.", "The rest of the states lies in shells that aren't named, such as most elements' outer s, or in no orbital, as between the atoms. Most metals' empty p shells aren't projected on, so their neighbours' counts and shares take in part of that weight.", "These states are calculated without spin–orbit coupling, which would split Au 5d.", "The remaining notes are on the crystal's structure and ground state.", "r²SCAN can give a metal moments that are too large, or that the real one lacks, and can choose the wrong order."], "structure": {"cell": {"a": 3.29, "c": 8.341}, "sites": [["Ti", "2a", 0, 0, 0], ["Cu", "2a", 0, 0, 0.3389], ["Au", "2a", 0, 0, 0.6751]], "relaxed_in": "r²SCAN", "starting_structure": "a calculated one from the Alexandria database"}, "values": {"filled_shells": {"Ti 3d": {"electrons_per_atom": 3.0, "centre_eV": -2.19, "lower_mark_eV": -6.0, "upper_mark_eV": -0.4}, "Cu 3d": {"electrons_per_atom": 9.7, "centre_eV": -3.4, "lower_mark_eV": -4.8, "upper_mark_eV": -2.8}, "Au 5d": {"electrons_per_atom": 9.6, "centre_eV": -5.69, "lower_mark_eV": -6.7, "upper_mark_eV": -3.5}}, "states_at_the_fermi_level_per_eV_per_atom": 0.36, "mean_states_per_eV_per_atom_in_ranges_from_the_fermi_level": {"−1.5 to 0 eV": 0.48, "−0.3 to 0 eV": 0.34, "0 to 0.3 eV": 0.42, "0 to 1.5 eV": 1.08}, "shares_at_the_fermi_level_percent": {"Ti 3d": 77, "Cu 3d": 5, "Au 5d": 4, "the rest": 14}, "states_at_the_fermi_level_per_eV_per_atom_of_its_element": {"Ti 3d": 0.83, "Cu 3d": 0.052, "Au 5d": 0.046}}, "ground_state": {"method": "r²SCAN", "program": "our DFT code", "energy_above_hull_meV_per_atom": 0, "magnetic_order": "antiferromagnetic"}, "notes_on_the_results": {"notes": ["Within 1.5 eV of the Fermi level the density of states, per eV and atom and averaged over about 0.1 eV, is highest (1.92) at +1.00 eV. Within 1.5 eV of the Fermi level it is lowest (0.27) at −0.30 eV."]}, "run_times": {"this_property": ["Our DFT code, r²SCAN single point with density of states (6 atoms, 605 k-points, 3,200-point k-mesh for the density of states, spin-polarised): 27 s on 16 vCPUs (AMD EPYC)."]}}